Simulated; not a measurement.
{"formula": "Sr3BiN", "space_group": "Pm-3m", "property": "point defect", "of": {"defect": "interstitial N"}, "method": {"name": "HSE06 supercell at one k-point, with the atoms held where r²SCAN+rVV10 left them after a search in PBEsol, and corrected for its size", "program": "VASP 6.6.1, with our DFT code for the band gap and the permittivities, our DFT code for the step to the valence-band top, and pydefect 0.10.1 for the correction", "known_error": "This sort of defect wasn't checked systematically, but donors' levels deeper than 0.1 eV were 0.3 eV from measured ones on average, and anion vacancies' 0.5 eV. Any check of this hybrid's levels against measurement, here or in the notes, used r²SCAN's step from the supercell's highest filled level to the valence-band top. None was repeated with the hybrid's own step, which is used here. That step is calculated in our DFT code, and is taken to be the same in VASP."}, "notes": ["Charges from +1 to −3 were calculated, in a supercell of 50 atoms whose images lie 11.6 Å apart. There, at one mean-value k-point, away from Γ, VASP relaxed 19 defect structures with PBEsol, and then, with r²SCAN+rVV10, the best at each charge that the defect held. A relaxation stops, often at its first step in the second functional, once it is predicted to gain under 4 meV more in the first or 8 meV in the second, and that gain is counted. One that runs out of steps may have up to 50 meV left. The size correction (after Kumagai and Oba) uses a static permittivity of 28.", "Each charge's spin was chosen at a k-point that splits degenerate levels, and in PBEsol unless another came close there, so a higher one may be the true one. Only its likeliest places were calculated, so a lower one may have been missed. Only the nearest neighbours are listed, so longer bonds may be left out.", "The remaining notes are on the crystal's structure and ground state.", "The ground state's two gaps alone don't show whether spin–orbit coupling has inverted the bands.", "Without spin–orbit coupling, the gap in r²SCAN+rVV10 of a compound of Pb, Bi or Po can be far wider than the real one, as it is in PbTe and Bi₂Te₃.", "With spin–orbit coupling a gap in r²SCAN+rVV10 is usually too narrow, unless the bands are inverted, so it needn't be nearer the real one than the gap without."], "caution": "Some of these results are doubtful; see the notes after them.", "structure": {"cell": {"a": 5.199}, "sites": [["Sr", "3c", 0, 0.5, 0.5], ["Bi", "1a", 0, 0, 0], ["N", "1b", 0.5, 0.5, 0.5]], "relaxed_in": "r²SCAN+rVV10", "starting_structure": "a calculated one from the Materials Project"}, "values": {"host_band_gap_eV": 0.92, "stable_charges": [1, 0, -1], "transition_levels": [{"charges": "+1/0", "above_valence_band_eV": 0.49, "below_conduction_band_eV": 0.43}, {"charges": "0/-1", "above_valence_band_eV": 0.72, "below_conduction_band_eV": 0.2}]}, "ground_state": {"method": "r²SCAN+rVV10", "program": "our DFT code", "energy_above_hull_meV_per_atom": 0, "magnetic_order": "none"}, "notes_on_the_results": {"notes": ["VASP then ran HSE06 on three of the defect's structures and on the perfect cell, with the atoms held. Those are the states that were stable in r²SCAN or might become so, and the hybrid hasn't tested any other charge. The valence-band top is the perfect cell's highest level, moved by HSE06's own step from its k-point to the true top, and the gap of 0.9 eV is HSE06's by our DFT code. These values leave out spin–orbit coupling, which narrows the ground state's gap by 0.21 eV. The step from the perfect cell's highest filled level to the valence-band top is 0.41 eV, by two HSE06 runs in our DFT code on r²SCAN+rVV10's structures: the perfect supercell at its one k-point, and the crystal's own cell on a k-mesh. Having only one k-point shifts that level, usually downwards through the exact exchange, and counting the step from it cancels that error.", "As the Fermi level rises through the gap, the defect's charge goes from +1 to 0, then −1. (+1/0) lies 0.49 eV above the valence-band top and 0.43 eV below the conduction-band bottom. (0/−1) lies 0.72 eV above the valence-band top and 0.20 eV below the conduction-band bottom.", "Counting from the valence-band top, the study from r²SCAN+rVV10's energies, in the same gap, has (+1/0) at 0.51 eV; (0/−1) at 0.70 eV.", "At a charge of −1, it has 1 N at 1.39 Å. At a charge of 0, with one unpaired electron and 79% of the atoms' spin on two N, it has 1 N at 1.33 Å. At a charge of +1, with two unpaired electrons and 81% of the atoms' spin on two N, it has 1 N at 1.28 Å.", "At a charge of +1, HSE06 leaves a force of 2.7 eV/Å, net of any in the perfect cell, on an atom, so that state might gain up to some tenths of an eV by relaxing.", "The charge 0 is stable by only 0.11 eV, which is within this method's error, so it may not be stable at all.", "The remaining notes are on the crystal's structure and ground state.", "Learned potentials relaxed some other structures of this formula and put them higher, and DFT didn't calculate them, so one may still be lower."]}, "run_times": {"this_property": ["Our DFT code, r²SCAN single point, 2 runs (5 atoms): 5 s (54 k-points) and 6 s (256 k-points) on 4 vCPUs (AMD EPYC).", "Our DFT code, r²SCAN single point with band energies, 3 runs (5 atoms): from 5 s (256 k-points, bands at 2 k-points) to 10 s (256 k-points, bands at 44 k-points) on 4 vCPUs (AMD EPYC), summing to 21 s.", "Our DFT code, HSE06 single point (5 atoms, 108 k-points): 14 s on 16 vCPUs (AMD EPYC).", "Our DFT code, r²SCAN DFPT Γ-point phonons, permittivity and Born charges with their ground state (5 atoms, 256 k-points, 2,048-point k-mesh for the density and further k-points of its own for the field's response): 26 s on 16 vCPUs (AMD EPYC).", "pydefect, finite-size charge corrections, 23 runs: 2 to 3 s each on 4 vCPUs (AMD EPYC), summing to 63 s.", "Our DFT code, HSE06 single point of the perfect supercell for the step to the valence-band top (50 atoms, 1 k-point): 59 s on 16 vCPUs (Intel Xeon).", "Our DFT code, HSE06 single point with band edges for the step to the valence-band top (5 atoms, 125 k-points): 19 s on 16 vCPUs (Intel Xeon).", "Its runs, timed or not, include those on the perfect crystal, and the semilocal search for the defect's structures."]}}